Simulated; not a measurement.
{"material": "amorphous Co₇₉B₂₁", "nominal_atomic_percent": {"B": 21.0, "Co": 79.0}, "how_its_cells_were_made": "The learned potential PET-OMat-S 1.0 cooled 4 melts of about 100 atoms (starting temperature 2400 to 2600 K) at 66 to 71 K/ps, with its pressure corrected to DFT's, to 45% of their starting temperature, and then to 300 K in a few ps. VASP, in r²SCAN at one k-point, with collinear spin from a ferromagnetic start, then relaxed each glass's atoms and volume at 0 K. So fast a quench leaves more disorder than a real glass has, and the composition may really crystallise or unmix.", "cell": "Number 2 of 4. One cell's values scatter about the glass's.", "atoms_in_the_cell": {"B": 21, "Co": 79}, "structure": {"method": "A learned potential's quench, relaxed in r²SCAN by VASP.", "cubic_cell_side_angstrom": 9.909, "positions_angstrom": {"B": [[1.39, 2.84, 1.53], [2.86, 1.74, 5.17], [7.5, 6.26, 4.74], [8.61, 1.69, 4.4], [1.24, 3.37, 3.26], [0.29, 6.16, 1.64], [5.01, 5.37, 7.88], [1.52, 8.9, 0.5], [1.95, 0.24, 4.9], [4.16, 4.38, 0.82], [6.13, 2.07, 2.66], [9.31, 6.07, 4.48], [2.37, 4.48, 6.67], [8.85, 8.84, 7.31], [8.2, 5.03, 8.2], [2.77, 1.98, 0.87], [3.98, 9.54, 8.74], [2.6, 7.19, 3.42], [9.01, 0.72, 1.27], [6.06, 2.79, 6.02], [4.43, 4.52, 3.93]], "Co": [[1.1, 0.81, 1.04], [1.67, 5.36, 3.16], [0.13, 9.7, 4.09], [7.86, 0.74, 8.11], [7.88, 0.4, 2.92], [5.79, 6.39, 3.67], [3.4, 9.88, 0.85], [9.81, 1.91, 2.82], [6.59, 4.29, 7.24], [8.16, 2.67, 6.17], [9.66, 9.28, 9.15], [3.38, 6.36, 7.08], [0.7, 9.82, 6.58], [2.11, 9.18, 2.87], [2.29, 2.44, 7.02], [4.39, 4.08, 6.11], [6.53, 1.49, 4.59], [5.72, 6.11, 6.06], [3.74, 1.69, 8.8], [2.86, 7.98, 9.05], [9.81, 4.24, 1.96], [8.11, 3.09, 8.62], [1.63, 5.56, 8.32], [4.57, 8.05, 5.56], [3.54, 4.03, 8.47], [9.41, 2.53, 0.45], [0.64, 1.95, 5.24], [8.25, 0.13, 5.71], [6.62, 6.21, 8.79], [9.68, 4.87, 9.55], [6.8, 8.01, 2.17], [2.15, 8.13, 5.18], [1.56, 2.89, 9.3], [5.68, 4.05, 2.34], [0.66, 7.09, 9.82], [4.51, 1.64, 6.37], [5.03, 7.88, 7.91], [2.03, 4.95, 0.69], [4.1, 6.07, 9.6], [4.53, 2.5, 4.03], [1.17, 5.83, 5.67], [7.12, 1.92, 0.77], [6.64, 4.26, 4.71], [5.94, 9.81, 6.8], [5.53, 0.22, 2.2], [2.44, 3.69, 4.79], [5.68, 0.29, 9.43], [4.76, 2.19, 1.02], [7.26, 8.4, 8.6], [7.71, 4.36, 0.84], [8.46, 5.36, 6.2], [9.57, 7.72, 5.75], [6.05, 6.06, 1.18], [9.57, 4.02, 4.49], [8.18, 5.84, 2.78], [9.65, 8.68, 1.71], [2.45, 7.35, 1.41], [9.02, 6.85, 8.02], [8.23, 8.05, 3.92], [3.17, 3.54, 2.33], [3.49, 6.03, 4.77], [7.22, 7.79, 6.27], [0.25, 3.99, 7.17], [5.99, 2.18, 8.11], [8.3, 6.94, 0.51], [3.2, 9.59, 6.85], [0.54, 7.33, 3.43], [5.74, 4.02, 9.55], [1.26, 7.75, 7.46], [3.95, 0.12, 4.42], [1.83, 0.38, 8.69], [4.35, 8.19, 2.9], [0.02, 1.76, 7.79], [5.05, 8.13, 0.5], [7.58, 9.44, 0.63], [6.22, 9.08, 4.36], [2.3, 1.54, 3.18], [7.82, 3.11, 2.94], [3.91, 5.81, 2.31]]}}, "density": {"method": "The volume that VASP's r²SCAN gave after the learned potential's quench.", "known_error": "Against 31 measured amorphous metals it was 3% high on average, and its root-mean-square error in a change was 9%.", "g_per_cm3": 8.33}}